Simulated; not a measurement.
{"formula": "CaNi4Bi12", "space_group": "Im-3", "property": "plasma frequency and Fermi velocity", "method": {"name": "r²SCAN+rVV10", "program": "The DFT code and BoltzTraP2 26.3.1", "known_error": "In our tests on 28 metals, its plasma frequencies missed the measured ones by 13% in the median and were mostly too high, most of all in the magnets Fe and FeSn, at 1.7 and 2.6 times the measured."}, "notes": ["BoltzTraP2 interpolated the bands from 1471 irreducible k-points. The sums over the Fermi surface are at 300 K, without spin–orbit coupling. The plasma frequency is Drude's, unscreened. All electrons are taken to have one mean free path λ, which isn't calculated. Correlations that make electrons heavier are left out."], "structure": {"cell": {"a": 9.607}, "sites": [["Ca", "2a", 0, 0, 0], ["Ni", "8c", 0.25, 0.25, 0.25], ["Bi", "24g", 0, 0.1634, 0.3306]], "relaxed_in": "r²SCAN+rVV10", "starting_structure": "a calculated one from the Alexandria database"}, "values": {"plasma_frequency_eV": 3.44, "rms_fermi_velocity_1e5_m_per_s": 4.7, "resistivity_times_mean_free_path_1e-16_ohm_m2": 21.6}, "ground_state": {"method": "r²SCAN+rVV10", "program": "dft", "energy_above_hull_meV_per_atom": 17, "magnetic_order": "none"}, "notes_on_the_results": {"notes": ["On their own k-mesh, these sums have 0.54 states per eV and atom at the Fermi level."]}, "run_times": {"this_property": ["r²SCAN+rVV10 single point with band energies, 12 runs (17 atoms, 5×5×5 k-mesh): from 14 s (bands at 35 k-points) to 1.9 min (bands at 736 k-points) on 16 vCPUs, summing to 10 min.", "BoltzTraP2, band interpolation and Boltzmann transport, 6 runs (17 atoms, 6 bands): from 3 s (18 irreducible k-points) to 26 s (1,471 irreducible k-points) on 4 vCPUs (AMD EPYC), summing to 47 s.", "Together these used 2.8 vCPU-hours."]}}